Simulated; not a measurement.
{"formula": "Pd2HfAl", "space_group": "Fm-3m", "property": "Raman spectrum", "method": {"name": "harmonic modes at Γ, from force constants by perturbation theory in r²SCAN", "program": "The DFT code, with our own scripts for the modes and their symmetries", "known_error": "In our tests on 8 metals, half of 23 measured Raman lines were met within 2.1%, but three were 13 to 15% off."}, "notes": ["The lines' areas aren't calculated.", "The k-points can move a metal's low modes far: in our tests a denser mesh raised one by half in one metal, and made a large imaginary one real in another.", "The values leave out spin–orbit coupling."], "caution": "Some of these results are doubtful; see the notes after them.", "structure": {"cell": {"a": 6.386}, "sites": [["Pd", "8c", 0.25, 0.25, 0.25], ["Hf", "4a", 0, 0, 0], ["Al", "4b", 0.5, 0.5, 0.5]], "relaxed_in": "r²SCAN", "starting_structure": "a calculated one from the Materials Project"}, "values": {"lines_allowed_by_symmetry": 1, "strongest_line_cm-1": 74, "strongest_line_percent_of_area": null, "strongest_line_efficiency_1e-9_per_cm_per_sr": null, "total_efficiency_1e-9_per_cm_per_sr": null, "lines": [{"frequency_cm-1": 74, "symmetry": "T2g", "kinetic_energy_and_motion": "Pd 100%"}], "optical_modes_by_where_symmetry_allows_them": {"Raman": "T2g", "infrared": "2T1u"}}, "ground_state": {"method": "r²SCAN", "program": "dft", "energy_above_hull_meV_per_atom": 0, "magnetic_order": "none"}, "notes_on_the_results": {"notes": ["In r²SCAN the crystal has no gap, so any laser would be in resonance.", "A separate calculation of its harmonic spectrum, by frozen waves, found no imaginary mode at its own wavevectors."]}, "run_times": {"this_property": ["r²SCAN DFPT Γ-point phonons with their ground state (4 atoms, 15×15×15 k-mesh): 2.3 min on 16 vCPUs (AMD EPYC)."]}}